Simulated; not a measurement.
{"formula": "ThAl", "space_group": "Cmcm", "property": "Bader charges", "method": {"name": "r²SCAN, with Bader's analysis of the density", "program": "our DFT code", "known_error": "In our tests on over 100 crystals, our DFT code's and VASP's mean charges of an element differed by 0.01 e in the median, and by about 0.3 e at most, in perchlorates, where our DFT code's match a calculation with all the electrons."}, "notes": ["A Bader charge is not an oxidation state: in a salt it's usually smaller, and in an alloy it also counts how the atoms share the space.", "Our own script averages the atoms' charges, and gives any maximum of the density on a bond between two like atoms of a non-metal or metalloid to those atoms.", "Electrons between the atoms, as in an electride, count as an atom's unless the density has a maximum there.", "The values leave out spin–orbit coupling."], "caution": "The crystal's structure or ground state is in some doubt; see the notes after the results.", "structure": {"cell": {"a": 4.455, "b": 11.514, "c": 4.213}, "sites": [["Th", "4c", 0, 0.144, 0.25], ["Al", "4c", 0, 0.4306, 0.25]], "relaxed_in": "r²SCAN", "starting_structure": "a calculated one from the Materials Project"}, "values": {"mean_charges_e": {"Th": 1.08, "Al": -1.08}, "mean_basin_volumes_Å3": {"Th": 29.2, "Al": 24.9}}, "ground_state": {"method": "r²SCAN", "program": "our DFT code", "energy_above_hull_meV_per_atom": 14, "magnetic_order": "antiferromagnetic"}, "notes_on_the_results": {"notes": ["The remaining notes are on the crystal's structure and ground state.", "DFT often gives a metal weak moments that the real one lacks, so this one's may not be real."]}, "run_times": {"this_property": ["Our DFT code, r²SCAN single point with Bader charges, 2 runs (8 atoms, 972 k-points, spin-polarised): 34 to 39 s each on 16 vCPUs (AMD EPYC)."]}}